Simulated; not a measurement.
{"formula": "Fe4CuZn4", "space_group": "I4/mmm", "property": "orbital make-up of the electronic states", "method": {"name": "r²SCAN, with Löwdin's projections of the states", "program": "our DFT code", "known_error": "In our tests on 61 crystals, our DFT code and VASP agreed within 0.05 eV on a centre and 1 point on a share nine times in ten, but another choice of orbitals often changes a share by 10 to 60% of itself, and typically moves a centre by 0.1 eV, or by 0.3 for an early metal's d and 0.7 for a metal's p."}, "notes": ["Our DFT code projects the states on free atoms' orbitals, made orthogonal by Löwdin's method, and our own script averages over energy, so counts and shares are approximate.", "A shell's centre is the mean energy of the middle 80% of its filled states, over all its element's atoms, and its marks are the means around their 10% and 90% points. Its count includes its share of the bonds, so a formally empty shell has one too.", "In our tests against measurement (in arXiv:1505.05245 and arXiv:2007.11150), r²SCAN put the d states of Zn and Cd 1.6 to 3.2 eV too high.", "Energies are from the Fermi level, and states are counted down to −12 eV, or −17 for Zn 3d. A shell may have gaps between its marks, so its centre is a mean and needn't be a level. Weight in a distant band can pull a mark far out, and the centre too.", "Densities of states are of both spins, and are converged to about 5%, except beside narrow peaks and in dips. Those at the Fermi level are averaged over about 0.1 eV, so beside a steep edge they take in its tail.", "The rest of the states lies in shells that aren't named, such as most elements' outer s, or in no orbital, as between the atoms. Most metals' empty p shells aren't projected on, so their neighbours' counts and shares take in part of that weight.", "The remaining notes are on the crystal's structure and ground state.", "r²SCAN puts the magnetic metals Cr, Fe and Co too low in energy beside many of their compounds, so one that has been made can seem unstable, most of all where that element is among its competing phases.", "r²SCAN can give a metal moments that are too large, or that the real one lacks, and can choose the wrong order."], "structure": {"cell": {"a": 8.455, "c": 3.156}, "sites": [["Fe", "8i", 0.342, 0, 0], ["Cu", "2a", 0, 0, 0], ["Zn", "8h", 0.3347, 0.3347, 0]], "relaxed_in": "r²SCAN", "starting_structure": "a calculated one from the Alexandria database"}, "values": {"filled_shells": {"Fe 3d": {"electrons_per_atom": 6.8, "centre_eV": -2.65, "lower_mark_eV": -4.6, "upper_mark_eV": -0.9}, "Cu 3d": {"electrons_per_atom": 9.8, "centre_eV": -3.34, "lower_mark_eV": -4.5, "upper_mark_eV": -2.4}, "Zn 3d": {"electrons_per_atom": 10.0, "centre_eV": -7.61, "lower_mark_eV": -8.1, "upper_mark_eV": -7.0}}, "states_at_the_fermi_level_per_eV_per_atom": 0.43, "mean_states_per_eV_per_atom_in_ranges_from_the_fermi_level": {"−1.5 to 0 eV": 0.63, "−0.3 to 0 eV": 0.5, "0 to 0.3 eV": 0.43, "0 to 1.5 eV": 0.46}, "shares_at_the_fermi_level_percent": {"Fe 3d": 60, "Cu 3d": 2, "Zn 3d": 1, "the rest": 37}, "states_at_the_fermi_level_per_eV_per_atom_of_its_element": {"Fe 3d": 0.58, "Cu 3d": 0.084, "Zn 3d": 0.01}}, "ground_state": {"method": "r²SCAN", "program": "our DFT code", "energy_above_hull_meV_per_atom": 33, "magnetic_order": "ferromagnetic"}, "notes_on_the_results": {"notes": ["Within 1.5 eV of the Fermi level the density of states, per eV and atom and averaged over about 0.1 eV, is highest (1.01) at −1.25 eV. Within 1.5 eV of the Fermi level it is lowest (0.36) at +0.60 eV."]}, "run_times": {"this_property": ["Our DFT code, r²SCAN single point with density of states (9 atoms, 12×12×12 k-mesh, 22×22×22 k-mesh for the density of states, spin-polarised): 3.4 min on 16 vCPUs (Intel Xeon)."]}}